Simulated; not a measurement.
{"formula": "EuS", "space_group": "Fm-3m", "property": "the optical frequencies, with the atoms that move in each", "method": {"name": "lattice dynamics at Γ, starting from the crystal as relaxed in PBE", "program": "our DFT code", "run_in": "PBE", "as_run": ["Our DFT code calculated the vibrations at Γ by perturbation theory in PBE, for the relaxed crystal, in its magnetic order."], "in_general": "The harmonic frequencies at the zone centre of the primitive cell are calculated in the ground state's own method and magnetic order, for a metal or an insulator. They leave out the longitudinal shift, anharmonicity and the rest of the zone, so they can't show that a crystal is stable. Against 15 or more crystals' measurements, r²SCAN's and HSE06's highest frequency was typically 2 or 3% off, more if soft. Our DFT code gives the force constants, or VASP the forces on displaced atoms, from which our own scripts take them. The scripts impose the crystal's symmetry and the acoustic sum rule, and find the modes.", "caveats": ["The ground state's runs didn't search the filling of the open d or f shell, so a state of lower energy, perhaps with a gap, may have been missed."]}, "notes": ["Our DFT code calculated the vibrations at Γ by perturbation theory in PBE, for the relaxed crystal, in its magnetic order."], "values": {"lowest_optical_vibration_at_Γ_in_cm⁻¹": 196, "highest_vibration_at_Γ_without_the_longitudinal_shift_in_cm⁻¹": 196}, "structure": {"cell": {"a": 5.85}, "sites": [["Eu", "4a", 0, 0, 0], ["S", "4b", 0.5, 0.5, 0.5]], "relaxed_in": "PBE", "starting_structure": "a measured one from the Crystallography Open Database"}, "notes_on_the_results": {"notes": ["Optical vibrations at Γ in cm⁻¹: 196 (×3). Its kinetic energy is 83% S and 17% Eu.", "Each element's frequency in cm⁻¹, if one of its atoms moved in every primitive cell, all in step, with the other atoms held, as a root mean square over sites and directions: Eu 82 and S 178. The root mean square of all the frequencies at Γ, with the three acoustic ones as zero, is 139 cm⁻¹."]}, "run_times": {"this_calculation": ["Our DFT code, PBE DFPT Γ-point phonons with their ground state (2 atoms, 16×16×16 k-mesh, spin-polarised): 48 s on 16 vCPUs (Intel Xeon)."]}}